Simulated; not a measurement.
{"formula": "Y3AgIn3Ge2", "space_group": "P-62m", "property": "relaxed structure and formation energy", "method": {"name": "r²SCAN", "program": "dft", "known_error": "On alloys and other crystals with few anions or none in our tests, it missed measured formation enthalpies by 0.05 eV per atom and volumes by 1.5% on average. Its competing phases and elements may have used any of our builds. Put on one zero, their energies agreed within 0.13 meV per atom in nine of ten, but about one magnetic run in fifty ended in another state."}, "notes": ["A learned potential took the relaxation's first steps, and DFT finished it. No distortion of lower symmetry was looked for, except any that an order of spins or orbitals brings, so the crystal may be unstable against one.", "The hull is built from a list of measured and predicted phases of these elements, in the same method. Most of those were relaxed by a learned potential and then loosely by DFT, which in a few left the potential's cell as it was.", "In our tests the cohesive energies of 22 transition metals missed by 0.4 eV per atom on average, and a compound carries its elements' errors in proportion.", "The states at the Fermi level are averaged over about 0.1 eV.", "The formation energy is relative to hcp Y (ferromagnetic in r²SCAN, unlike the real metal; the moments lower that metal by about 40 meV per Y atom), fcc Ag, tetragonal In and diamond Ge.", "Our list of phases has no other structure of this formula, so none was compared."], "values": {"formation_energy_eV_per_atom": -0.636, "energy_above_hull_meV_per_atom": 56, "cohesive_energy_eV_per_atom": 3.99, "band_gap_eV": 0.0, "states_at_fermi_level_per_eV_per_atom": 0.43, "unenhanced_sommerfeld_coefficient_mJ_per_K2_per_mol_of_atoms": 1.01, "density_g_per_cm3": 6.98, "volume_Å3_per_atom": 22.85, "magnetic_order": "none", "dimensions_of_bonding": 3, "is_polar": false, "nearest_neighbours_Å": {"Ag–In": 2.84, "In–Ge": 2.84, "Y–Ag": 3.04}, "neighbours": {"Y": "1 Ag at 3.04 Å, 4 Ge at 3.11 Å and 6 In (2 at 3.33 and 4 at 3.42 Å)", "Ag": "6 In at 2.84 Å and 3 Y at 3.04 Å", "In": "2 Ge at 2.84 Å, 2 Ag at 2.84 Å, 2 In at 3.20 Å and 6 Y (2 at 3.33 and 4 at 3.42 Å)", "Ge": "3 In at 2.84 Å and 6 Y at 3.11 Å"}, "shortest_distances_of_other_pairs_Å": {"Y–Y": 3.89}, "lowest_mixture_of_other_formulas": [{"formula": "YIn3", "space_group": "Pm-3m", "share_of_atoms": 0.444, "formation_energy_eV_per_atom": -0.528, "structure_is_from": "the Materials Project"}, {"formula": "YAgGe", "space_group": "P-62m", "share_of_atoms": 0.333, "formation_energy_eV_per_atom": -0.72, "structure_is_from": "the Materials Project"}, {"formula": "YGe", "space_group": "Cmcm", "share_of_atoms": 0.222, "formation_energy_eV_per_atom": -0.977, "structure_is_from": "the Materials Project"}], "energy_above_that_mixture_meV_per_atom": 56}, "structure": {"cell": {"a": 7.418, "c": 4.315}, "sites": [["Y", "3f", 0.4097, 0, 0], ["Ag", "1a", 0, 0, 0], ["In", "3g", 0.7509, 0, 0.5], ["Ge", "2d", "1/3", "2/3", 0.5]], "relaxed_in": "r²SCAN", "before_relaxation": {"source": "a calculated one from the Alexandria database", "space_group": "P-62m", "cell": {"a": 7.48, "c": 4.326}, "sites": [["Y", "3f", 0.4096, 0, 0], ["Ag", "1a", 0, 0, 0], ["In", "3g", 0.7496, 0, 0.5], ["Ge", "2d", "1/3", "2/3", 0.5]]}}, "notes_on_the_results": {"notes": ["No lower state came from starting with parallel or opposed spins."]}, "run_times": {"relaxation_and_ground_state": ["The learned potential PET-MAD, first guess at the structure, which DFT may not use (9 atoms): 10 s on 4 vCPUs (AMD EPYC).", "r²SCAN single point, 9 runs: from 11 s (9 atoms, 200 k-points, light settings) to 35 s (9 atoms, 200 k-points, spin-polarised, light settings) on 4 vCPUs, summing to 3.1 min.", "r²SCAN single point, 3 runs (18 atoms, spin-polarised, light settings): from 20 s (100 k-points) to 30 s (144 k-points) on 16 vCPUs (AMD EPYC), summing to 73 s.", "r²SCAN relaxation (9 atoms, 225 k-points, 4 steps): 17 s on 4 vCPUs (AMD EPYC).", "r²SCAN single point with band energies (9 atoms, 243 k-points, bands at 116 k-points): 13 s on 16 vCPUs (AMD EPYC).", "Together these used 37 vCPU-minutes."]}}